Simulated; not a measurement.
{"formula": "Sr6Y2Ga4O15", "space_group": "C2", "property": "point defect", "of": {"defect": "Mg on Y's site"}, "method": {"name": "HSE06 supercell at one k-point, with the atoms held where r²SCAN left them after a search in PBEsol, and corrected for its size", "program": "VASP 6.6.1, with our DFT code for the band gap and the permittivities, and pydefect 0.10.1 for the correction", "known_error": "Only two deep acceptors' levels were checked, which were 0.06 and 0.13 eV deeper than measured; it binds localised holes less deeply than our study in r²SCAN, by up to 2 eV in the widest gaps."}, "notes": ["Charges from +3 to −1 were calculated, in a supercell of 81 atoms whose images lie 9.7 Å apart. There, at one mean-value k-point, away from Γ, VASP relaxed 15 defect structures with PBEsol, and then, with r²SCAN, the best at each charge that the defect held. A relaxation stops, often at its first step in the second functional, once it is predicted to gain under 4 meV more in the first or 8 meV in the second, and that gain is counted. One that runs out of steps may have up to 50 meV left. The size correction (after Kumagai and Oba) uses a static permittivity of 14 to 26 by axis.", "This Mg has no valence electron left to give once the defect's charge is −1, so at +1 the further holes are on the host's atoms. Only the nearest neighbours are listed, so longer bonds may be left out.", "The remaining notes are on the crystal's structure and ground state.", "The gap in r²SCAN is typically 20 to 30% too narrow, by our tests."], "caution": "Some of these results are doubtful; see the notes after them.", "structure": {"cell": {"a": 17.705, "b": 5.808, "c": 7.825, "beta": 90.61}, "sites": [["Sr", "2a", 0, 0, 0], ["Sr", "2b", 0, 0.9406, 0.5], ["Sr", "4c", 0.1581, 0.5839, 0.97], ["Sr", "4c", 0.1764, 0.562, 0.503], ["Y", "4c", 0.1569, 0.0553, 0.2458], ["Ga", "4c", 0.0124, 0.51, 0.2348], ["Ga", "4c", 0.1898, 0.0695, 0.7585], ["O", "2a", 0, 0.5402, 0], ["O", "4c", 0.0404, 0.2116, 0.2696], ["O", "4c", 0.0738, 0.6372, 0.6862], ["O", "4c", 0.0919, 0.718, 0.2659], ["O", "4c", 0.1356, 0.0378, 0.9558], ["O", "4c", 0.1631, 0.0563, 0.5302], ["O", "4c", 0.2331, 0.3515, 0.2222], ["O", "4c", 0.2378, 0.3517, 0.7705]], "relaxed_in": "r²SCAN", "starting_structure": "a guess, made by putting other elements into another crystal's structure, and relaxing or resizing it with learned potentials"}, "values": {"host_band_gap_eV": 5.23, "stable_charges": null, "transition_levels": [{"charges": "+1/-1", "above_valence_band_eV": null, "below_conduction_band_eV": null}]}, "ground_state": {"method": "r²SCAN", "program": "our DFT code", "energy_above_hull_meV_per_atom": 0, "magnetic_order": "none"}, "notes_on_the_results": {"notes": ["VASP then ran HSE06 on three of the defect's structures and on the perfect cell, with the atoms held. Those are the states that were stable in r²SCAN or might become so, and the hybrid hasn't tested any other charge. The valence-band top is the perfect cell's highest level, moved by r²SCAN's step from its k-point to the true top, and the gap of 5.2 eV is HSE06's by our DFT code.", "The study in r²SCAN has these doubts. A hole traps itself beside it by 1.23 eV, and in the perfect crystal by 1.14 eV, so the defect hardly binds it, and the energy and levels at a charge of 0 aren't counted. The hybrid ran only on its structures, so a level beside a charge of 0 isn't settled here either.", "As the Fermi level rises through the gap, the defect's charge seems to go from +1 to −1. (+1/−1) isn't settled, and came out 1.12 eV above the valence-band top and 4.11 eV below the conduction-band bottom. It takes more than one electron at once (negative U), and there the charge 0 lies 0.43 eV higher.", "Counting from the valence-band top, the study from r²SCAN's energies, in the same gap, has (+1/0) unsettled at 0.80 eV; (0/−1) at 1.23 eV. That study's energy at a charge of 0 isn't plain r²SCAN's, whose self-interaction tends to spread a carrier. The trapped hole's energy is taken from its orbital, as calculated in the same structure without that carrier. Not all of that study's levels are settled.", "At a charge of −1, it has 6 O at 2.07 to 2.22 Å, where Y had 6 O at 2.20 to 2.30 Å. At a charge of +1, it has 6 O at 2.03 to 2.25 Å, where Y had 6 O at 2.20 to 2.30 Å, and lies 0.4 Å off the site, and one O atom has moved 1.4 Å off its site, and two O have formed a bond of 1.53 Å.", "At a charge of +1, HSE06 leaves a force of 0.9 eV/Å, net of any in the perfect cell, on an atom, so that state might gain up to some tenths of an eV by relaxing. With self-interaction taken out, the study in r²SCAN traps a hole 1.23 eV from the valence-band top, at a charge of 0. Methods can differ by half an eV or more on such a carrier, even on one structure.", "HSE06 often makes so wide a gap too narrow, by a few tenths of an eV or, in the widest, by over 2 eV, so levels may lie further from one edge or both than is given, and one just inside the true gap may be missed."]}, "run_times": {"this_property": ["Our DFT code, r²SCAN single point (27 atoms, 24 k-points): 29 s on 4 vCPUs (AMD EPYC).", "Our DFT code, HSE06 single point with band energies (27 atoms, 15 k-points, bands at 2 k-points): 1.8 min on 16 vCPUs (AMD EPYC).", "Our DFT code, r²SCAN single point with band energies (27 atoms, 50 k-points, bands at 4 k-points): 13 s on 16 vCPUs (AMD EPYC).", "Our DFT code, r²SCAN DFPT Γ-point phonons, permittivity and Born charges with their ground state (27 atoms, 24 k-points, further k-points of its own for the field's response): 2.1 min on 16 vCPUs (AMD EPYC).", "pydefect, finite-size charge corrections, 26 runs: 2 to 9 s each on 4 vCPUs, summing to 76 s.", "Its runs, timed or not, include those on the perfect crystal, and the semilocal search for the defect's structures."]}}